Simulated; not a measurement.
{"series": "The resistivity of foreign atoms on the Si site of Pt2Si", "what_changes": "the foreign element", "about": "These values are gathered from the members' own records, and the series may have further members that aren't given here. A pair of members is compared in the methods that have both. The methods disagree on it if two put it in opposite orders, each by more than any stated margin, and it's otherwise too close to tell if one is within that margin. Signs are counted likewise. A percentage is null where the mean size is within the margin. Agreement between methods doesn't show that they're right.", "quantities": [{"quantity": "the added resistivity in the dilute limit, in µΩ·cm per at.%, as a mean over directions", "methods_and_checks": ["The cold residual resistivity of a lone relaxed defect, by plane-wave PAW DFT, with no spin–orbit coupling. This method passed its lab check on elemental metals. The main method differed from the measured residual resistivities of 67 solutes and vacancies, in 12 elemental metals, by 30% on average, where our limit for passing is 35%. The 6 vacancies were off by a factor of 1.6 on average (5 too high), and the 12 solutes in cobalt by a factor of 1.6 on average (11 too low). The worst was a magnetic solute, too low by a factor of 4.9 in r²SCAN, but within a quarter in three other functionals. The main method differed from 6 less certain values, among them Ru's only two, by a factor of 2.3 on average. We found no measurement for Rh, Ir or a compound."], "members": [{"member": "C bound to a vacancy on the Si site", "note": "The small cell's value is 16% higher, so the large one's may not have converged. Spin–orbit coupling, which these values lack, raises the small cell's by 23%.", "r²SCAN": 6.17, "PBEsol": 6.08, "RPBE": 6.22, "LAK": 6.27}, {"member": "N off the middle of the Si site", "note": "Spin–orbit coupling, which these values lack, raises the small cell's by 22%. In r²SCAN it's only metastable, since the same atoms are 0.55 eV lower as a pair: N in a hole 2.4 Å from a vacancy on the Si site.", "r²SCAN": 11.5, "PBEsol": 11.2, "RPBE": 12.1, "LAK": 12.0}, {"member": "O in a hole 2.3 Å from a vacancy on the Si site", "r²SCAN": 24.3, "PBEsol": 24.3, "RPBE": 24.7, "LAK": 24.6}, {"member": "Cl", "r²SCAN": 24.2, "PBEsol": 24.2, "RPBE": 23.7, "LAK": 24.0}], "agreement": {"margin": 0.1, "all methods": {"on_each_member's_sign": {"agree": 4, "disagree": 0}, "on_each_pair's_order": {"agree": 5, "disagree": 0, "too_close_to_tell": 1}}, "PBEsol against r²SCAN": {"on_each_member's_sign": {"agree": 4, "disagree": 0}, "on_each_pair's_order": {"agree": 5, "disagree": 0, "too_close_to_tell": 1}, "mean_difference": -0.0975, "mean_absolute_difference_as_percent_of_the_mean_size": 0.6, "mean_absolute_difference_in_changes_between_members_as_percent_of_their_mean_size": 1.5}, "RPBE against r²SCAN": {"on_each_member's_sign": {"agree": 4, "disagree": 0}, "on_each_pair's_order": {"agree": 5, "disagree": 0, "too_close_to_tell": 1}, "mean_difference": 0.137, "mean_absolute_difference_as_percent_of_the_mean_size": 2.3, "mean_absolute_difference_in_changes_between_members_as_percent_of_their_mean_size": 5.4}, "LAK against r²SCAN": {"on_each_member's_sign": {"agree": 4, "disagree": 0}, "on_each_pair's_order": {"agree": 5, "disagree": 0, "too_close_to_tell": 1}, "mean_difference": 0.175, "mean_absolute_difference_as_percent_of_the_mean_size": 1.7, "mean_absolute_difference_in_changes_between_members_as_percent_of_their_mean_size": 3.4}}}]}